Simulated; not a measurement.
{"formula": "SrAg2SeS", "space_group": "I4cm", "property": "phonon spectrum", "method": {"name": "harmonic phonons by finite displacements in r²SCAN+rVV10", "program": "Our DFT code for the forces and phonopy 4.13 for the interpolation, with our own scripts for the force constants and sums", "known_error": "In our tests of r²SCAN, 11 of 136 crystals with a measured structure had an imaginary mode, and in 7 crystals whose lowest mode was at 20i to 73i cm⁻¹, VASP's lay within 9 cm⁻¹ of it."}, "notes": ["The force constants are from frozen waves at 4 distinct wavevectors, on a superlattice that is at least 12 Å across.", "The LO–TO splitting is from Born charges and ε∞ found by perturbation theory in our DFT code with r²SCAN.", "The optical frequencies at Γ are without the shift of the longitudinal modes.", "The zone's boundary is listed only where a wave doubles the cell.", "The dispersion's lines are in the reciprocal axes of the conventional cell, and run from Γ up to the wave that doubles the primitive cell. A point with * is interpolated, which is least sure for the lowest branches, and can make a real mode imaginary. At ζ = 0 the longitudinal modes have their shift for that direction.", "A negative frequency is an imaginary one.", "Wavevectors q are in the reciprocal axes of the conventional cell.", "The remaining notes are on the crystal's structure and ground state.", "r²SCAN+rVV10 puts Cu's and Ag's filled d levels too high, so such a compound's gap is typically 0.6 to 1.1 eV too narrow, and can close."], "caution": "Some of these results are doubtful; see the notes after them.", "values": {"has_imaginary_modes": true, "most_imaginary_frequency_cm-1": -42, "most_imaginary_at": "Γ", "highest_frequency_cm-1": 241, "optical_frequencies_at_gamma_cm-1": [-42, -22, -22, 48, 48, 54, 54, 80, 92, 101, 107, 107, 107, 123, 126, 154, 154, 173, 173, 177, 191, 191, 191, 212, 212, 214, 222], "highest_longitudinal_frequency_at_gamma_cm-1": 241, "frequencies_at_zone_boundary_cm-1": {"q = (1/2, 1/2, 0)": [-27, -23, -19, 33, 36, 41, 47, 55, 86, 89, 92, 93, 97, 97, 113, 127, 141, 144, 157, 157, 174, 175, 178, 180, 187, 187, 214, 217, 231, 234], "q = (0, 0, 1)": [-23, -23, -8, -8, 48, 48, 49, 58, 58, 63, 80, 92, 97, 103, 106, 106, 106, 116, 155, 155, 172, 172, 189, 190, 190, 200, 212, 212, 212, 241], "q = (1/2, 0, 1/2)": [-12, -12, 18, 18, 40, 40, 53, 53, 82, 82, 88, 88, 101, 101, 115, 115, 120, 120, 166, 166, 172, 172, 182, 182, 198, 198, 215, 215, 224, 224]}, "dispersion_cm-1": {"(ζ, 0, 0)": {"ζ = 0": [-42, -22, -19, 0, 0, 0, 48, 48, 54, 54, 80, 92, 101, 107, 107, 107, 123, 126, 154, 166, 173, 177, 178, 191, 191, 205, 212, 213, 222, 233], "ζ = 1/2*": [-24, 15, 15, 26, 38, 45, 48, 55, 81, 83, 86, 89, 102, 102, 110, 116, 121, 122, 166, 166, 171, 174, 180, 185, 196, 199, 215, 215, 224, 224], "ζ = 1": [-23, -23, -8, -8, 48, 48, 49, 58, 58, 63, 80, 92, 97, 103, 106, 106, 106, 116, 155, 155, 172, 172, 189, 190, 190, 200, 212, 212, 212, 241]}, "(ζ, ζ, 0)": {"ζ = 0": [-42, -22, -19, 0, 0, 0, 48, 48, 54, 54, 80, 92, 101, 107, 107, 107, 123, 126, 154, 166, 173, 177, 178, 191, 191, 205, 212, 213, 222, 233], "ζ = 1/4*": [-35, -18, 14, 17, 26, 41, 52, 52, 73, 81, 89, 96, 101, 102, 104, 120, 126, 127, 155, 166, 173, 174, 183, 185, 191, 195, 214, 218, 221, 235], "ζ = 1/2": [-27, -23, -19, 33, 36, 41, 47, 55, 86, 89, 92, 93, 97, 97, 113, 127, 141, 144, 157, 157, 174, 175, 178, 180, 187, 187, 214, 217, 231, 234]}, "(0, 0, ζ)": {"ζ = 0": [-42, -22, -22, 0, 0, 0, 48, 48, 54, 54, 80, 92, 101, 107, 107, 107, 126, 131, 154, 154, 173, 173, 191, 191, 191, 199, 212, 212, 213, 241], "ζ = 1/2*": [-23, -23, -10, -4, -4, 41, 48, 48, 56, 56, 80, 92, 101, 106, 106, 107, 117, 124, 154, 154, 173, 173, 190, 191, 191, 200, 212, 212, 213, 241], "ζ = 1": [-23, -23, -8, -8, 48, 48, 49, 58, 58, 63, 80, 92, 97, 103, 106, 106, 106, 116, 155, 155, 172, 172, 189, 190, 190, 200, 212, 212, 212, 241]}}, "density_of_states": {"bin_width_cm-1": 20, "percent_of_modes": [6, 6, 10, 3, 13, 11, 6, 3, 12, 10, 9, 6, 0], "percent_imaginary": 6.2}, "mean_frequency_cm-1": null, "zero_point_energy_meV_per_atom": null, "vibrational_entropy_J_per_K_mol_atoms": null, "isochoric_heat_capacity_J_per_K_mol_atoms": null}, "structure": {"cell": {"a": 6.038, "c": 13.814}, "sites": [["Ag", "8c", 0.1653, 0.6653, 0], ["Sr", "4a", 0, 0, 0.189], ["Se", "4a", 0, 0, 0.4047], ["S", "4b", 0.5, 0, 0.1577]], "relaxed_in": "r²SCAN+rVV10", "starting_structure": "a calculated one from the Alexandria database"}, "ground_state": {"method": "r²SCAN+rVV10", "program": "our DFT code", "energy_above_hull_meV_per_atom": 126, "magnetic_order": "none"}, "notes_on_the_results": {"notes": ["There are imaginary modes at 4 of the 4 wavevectors that were calculated. The lowest calculated mode is 42i cm⁻¹ at Γ. It has 42% of its kinetic energy on Ag, 29% on Se and 29% on Sr. So the crystal would distort at 0 K, unless zero-point motion prevents it. Heat can make such a structure stable, which harmonic phonons can't show.", "The sums over the modes don't count as values, since they need every mode to be real. With every imaginary mode, which is 6.2% of all, taken as a real one of the same size, the sums over the zone give a mean frequency of 119 cm⁻¹, a zero-point energy of 22.1 meV per atom, and at 298 K an entropy of 46.2 and a heat capacity of 24.1 J/(K·mol of atoms). The lowest gap in the spectrum runs from 144 to 154 cm⁻¹."]}, "run_times": {"this_property": ["Our DFT code, r²SCAN+rVV10 single point (10 atoms, 128 k-points): 35 s on 4 vCPUs (Intel Xeon).", "Our DFT code, r²SCAN+rVV10 single point, 40 runs: from 17 s (10 atoms, 128 k-points) to 1.8 min (20 atoms, 64 k-points) on 16 vCPUs (Intel Xeon), summing to 35 min.", "Our DFT code, r²SCAN DFPT permittivity and Born charges with their ground state (10 atoms, 5×5×5 k-mesh, 7×7×7 k-mesh for the density and further k-points of its own for the field's response): 85 s on 16 vCPUs (Intel Xeon).", "phonopy, phonon spectrum and thermal properties from given force constants (10 atoms): 3 s on 4 vCPUs (AMD EPYC).", "phonopy, phonon density of states from given force constants (10 atoms): 2 s on 4 vCPUs (AMD EPYC).", "phonopy, phonon dispersion from given force constants (10 atoms): 3 s on 4 vCPUs (AMD EPYC).", "Together these used 9.9 vCPU-hours."]}}